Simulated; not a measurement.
{"formula": "ScCrAsO6", "space_group": "P4_2nm", "property": "band gap and magnetic moments under pressure", "method": {"name": "r²SCAN+U (U = 1 eV on Cr), from cells of slightly less and more volume with the shape and atoms relaxed, at 0 K", "program": "dft", "known_error": "In our tests of r²SCAN on nine mostly stiff crystals without moments, the gap's dE/d ln V was on average 1.0 eV from the measured one and its dE/dP 7 meV per GPa, though a soft crystal's error per GPa can be many times that, and those tests say nothing of a magnet's slopes."}, "notes": ["The remaining notes are on the crystal's structure and ground state.", "r²SCAN+U can choose the wrong magnetic order, or give one to a crystal that really has none."], "caution": "Some of these results are doubtful; see the notes after them.", "values": {"gap_slope_with_pressure_meV_per_GPa": 17.7, "gap_slope_with_log_volume_eV": -3.95, "least_direct_gap_slope_with_log_volume_eV": -3.96, "log_moment_slope_with_log_volume": 0.98, "hydrostatic_bulk_modulus_GPa": 224}, "structure": {"cell": {"a": 4.52, "c": 8.909}, "sites": [["Sc", "2a", 0, 0, 0], ["Cr", "2a", 0, 0, 0.3289], ["As", "2a", 0, 0, 0.6628], ["O", "4c", 0.1802, 0.1802, 0.5027], ["O", "4c", 0.2007, 0.2007, 0.8146], ["O", "4c", 0.2135, 0.2135, 0.1725]], "relaxed_in": "r²SCAN+U (U = 1 eV on Cr)", "starting_structure": "a calculated one from the Alexandria database"}, "ground_state": {"method": "r²SCAN+U", "program": "dft", "energy_above_hull_meV_per_atom": 135, "band_gap_eV": 0.35, "magnetic_order": "ferromagnetic"}, "notes_on_the_results": {"notes": ["With 1% less and more volume (steps of 0.01 in ln V), and the shape and atoms relaxed, in the same magnetic order, the pressure changes by +2.30 and −2.18 GPa, which is a bulk modulus of 224 GPa. Each 1% of volume changes a by 0.38% and c by 0.24%.", "The r²SCAN+U gap changes by +40 meV when squeezed and by −39 meV when stretched, so dE/d ln V is −3.95 eV and dE/dP is 17.7 meV per GPa.", "The gap stays direct, so the least direct gap has nearly the same slope.", "The integral of the spin density's size, which is 0.28 μB per atom, changes by −0.94% when squeezed and by +1.02% when stretched, so d ln m/d ln V is 0.98. The net moment doesn't change.", "Its elastic constants didn't settle whether the structure is mechanically stable, and these results are for it with its symmetry kept.", "The remaining notes are on the crystal's structure and ground state.", "In our tests on oxides of tetravalent or pentavalent Cr, so narrow a gap in r²SCAN with a U was typically a quarter of HSE06's. So it may be several times too narrow, though the only one that we could set against measurement was too wide."]}, "run_times": {"this_property": ["r²SCAN+U relaxation in a fixed cell, 5 runs (18 atoms, 192 k-points, spin-polarised): from 17 s (1 step) to 36 s (5 steps) on 16 vCPUs (AMD EPYC), summing to 2.4 min.", "r²SCAN+U single point with band energies, 3 runs (18 atoms, 192 k-points, bands at 32 k-points, spin-polarised): 9 to 19 s each on 16 vCPUs (AMD EPYC), summing to 46 s.", "Together these used 50 vCPU-minutes."]}}